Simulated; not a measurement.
{"material": "amorphous As₂₆Se₄₁S₃₃", "nominal_atomic_percent": {"As": 26.0, "S": 33.0, "Se": 41.0}, "how_its_cells_were_made": "A learned potential (a NEP) cooled 6 melts of about 100 atoms (starting temperature 1200 K) at 0.7 K/ps, under 0.3 GPa, and another, PET-MAD, annealed them. VASP, in r²SCAN+rVV10 without spin, then relaxed each glass's atoms and volume at 0 K. The melts were cooled under a load, which was chosen to bring six trial glasses near their measured densities. So fast a quench leaves more disorder than a real glass has, and the composition may really crystallise or unmix.", "cell": "Number 5 of 6. One cell's values scatter about the glass's.", "atoms_in_the_cell": {"As": 26, "S": 33, "Se": 41}, "structure": {"method": "A learned potential's quench, last relaxed in r²SCAN+rVV10 by our DFT code.", "cubic_cell_side_angstrom": 14.084, "positions_angstrom": {"As": [[12.4, 6.31, 4.49], [9.06, 11.71, 3.9], [9.38, 7.02, 5.97], [9.9, 11.19, 10.05], [11.5, 12.83, 0.21], [1.59, 2.28, 2.96], [9.12, 5.07, 2.87], [1.63, 0.28, 13.82], [5.01, 1.94, 3.99], [12.43, 10.68, 5.35], [5.18, 5.79, 4.04], [11.97, 6.09, 10.35], [13.74, 12.93, 7.56], [1.47, 1.68, 10.36], [8.2, 12.23, 13.2], [5.3, 7.43, 7.46], [9.29, 1.11, 9.49], [7.73, 1.65, 12.69], [4.12, 3.96, 9.99], [11.6, 3.08, 1.82], [11.9, 9.76, 1.62], [2.46, 6.19, 2.4], [1.96, 11.48, 12.1], [10.36, 4.71, 13.06], [11.5, 3.17, 7.61], [4.45, 0.0, 9.41]], "S": [[7.8, 13.51, 9.1], [10.14, 10.6, 5.54], [3.04, 5.55, 13.37], [6.87, 8.11, 1.21], [8.94, 6.13, 8.05], [11.96, 13.83, 8.7], [2.76, 5.79, 10.19], [13.6, 4.5, 10.14], [2.24, 13.83, 9.43], [6.15, 9.3, 6.41], [0.24, 0.8, 12.1], [1.11, 12.17, 14.08], [7.44, 12.47, 5.33], [6.17, 12.88, 3.77], [12.59, 1.67, 9.02], [10.03, 13.39, 12.54], [3.3, 2.42, 11.5], [6.59, 13.78, 12.65], [13.94, 11.14, 11.18], [3.05, 4.96, 4.26], [10.19, 13.68, 3.51], [6.67, 0.66, 3.08], [12.53, 11.56, 2.54], [9.7, 4.95, 5.12], [4.0, 5.21, 1.05], [9.79, 13.72, 1.51], [14.01, 7.8, 3.71], [5.95, 2.92, 13.38], [11.14, 5.31, 1.76], [6.21, 9.08, 4.39], [4.71, 1.5, 7.63], [8.85, 12.03, 8.17], [2.93, 13.51, 5.03]], "Se": [[11.74, 2.79, 13.51], [2.55, 9.22, 8.36], [7.05, 4.74, 13.91], [2.59, 9.24, 12.66], [7.97, 10.63, 11.34], [3.63, 1.46, 2.09], [8.25, 7.89, 9.17], [12.87, 10.71, 7.79], [1.41, 4.06, 13.59], [1.01, 5.52, 8.86], [10.0, 8.58, 2.7], [13.97, 9.05, 10.51], [9.04, 7.74, 0.71], [2.92, 11.27, 7.27], [13.58, 7.91, 1.54], [10.98, 10.51, 13.67], [3.47, 11.04, 2.43], [9.27, 2.73, 2.47], [6.0, 9.3, 13.73], [0.14, 0.87, 1.55], [5.43, 7.6, 12.08], [7.46, 2.4, 10.39], [12.5, 2.76, 5.41], [4.97, 12.08, 8.13], [6.09, 5.53, 6.23], [3.16, 3.02, 7.97], [0.52, 8.06, 12.54], [3.01, 7.57, 6.75], [13.93, 4.62, 5.43], [4.16, 9.04, 3.45], [6.3, 3.85, 3.17], [13.01, 13.02, 5.26], [1.81, 11.95, 3.8], [11.9, 6.56, 12.73], [7.27, 6.19, 11.99], [11.76, 7.5, 6.47], [9.44, 2.02, 7.26], [10.2, 4.48, 10.62], [10.39, 8.95, 9.37], [0.46, 5.09, 1.42], [1.55, 1.1, 5.15]]}}, "density": {"method": "The volume that VASP's r²SCAN+rVV10 gave after the learned potential's quench.", "known_error": "It was about 4% under the measured density in 32 chalcogenide glasses and films.", "g_per_cm3": 3.71}, "thermal_conductivity": {"method": "Calculated by the harmonic theory of Allen and Feldman, in r²SCAN+rVV10 without spin, by our plane-wave PAW DFT code. That relaxed the cell's atoms again at its volume, to 0.003 eV/Å, and found its force constants by perturbation theory, at 300 eV and Γ. They were interpolated to 4×4×4 wavevectors, with the long-ranged forces of the Born charges. A mode's diffusivity sums its couplings to the others by the heat flux, and we gave that sum's delta function a Gaussian's standard deviation of 0.45 meV, which is four spacings of the lower half of the modes. The modes have Bose–Einstein statistics, and the structure is frozen at every temperature. Anharmonicity, the long free paths of sound waves, any electrons' heat and a film's interfaces are left out.", "known_error": "It usually reads low, and it failed its check on changes. For about 35 chalcogenide glasses and films at room temperature, it gave a median of about 0.75 of the measured value, and 0.6 to 1.15 for eight in ten. Most bulk selenides read about 0.7, as did Ge₂Sb₂Te₅, the best-measured film, while one laboratory's films and two Te-rich glasses mostly read high. It followed the changes among bulk Ge–Ga–Se glasses, but among like tellurides it did worse than assuming none. Other temperatures are unchecked, and many such glasses soften or crystallise below 600 K.", "cautions": ["Some of these results are doubtful; see the notes after them."], "at_300_k_w_per_m_k": 0.152, "along_x_y_and_z_at_300_k_w_per_m_k": [0.135, 0.171, 0.152], "by_temperature_w_per_m_k": {"100 K": 0.14, "150 K": 0.147, "200 K": 0.15, "250 K": 0.151, "300 K": 0.152, "400 K": 0.153, "500 K": 0.154, "600 K": 0.154}, "notes_on_the_results": {"cautions": ["In this cell, some interpolated modes away from Γ are imaginary, and are left out."]}}, "dielectric_response": {"method": "Perturbation theory in r²SCAN+rVV10 by our DFT code, on one shifted k-point, with the ions' part from the harmonic modes at Γ. One soft mode can dominate that part in a cell.", "known_error": "These weren't checked against measurements, and defect levels in a quenched cell's gap can inflate them. In 99 chalcogenide cells the electronic constant was a median 6% above that of a method in VASP, and the static one 9%.", "electronic_dielectric_constant": 7.21, "static_dielectric_constant": 14.0, "mean_born_charges_e": {"As": 1.82, "S": -0.88, "Se": -0.45}}, "run_times": ["r²SCAN+rVV10 relaxation, perturbation theory with a field and Allen–Feldman sums in our DFT code (100 atoms): 1,109 s on 16 vCPUs (AMD EPYC)."]}